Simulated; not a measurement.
{"formula": "HfTaRu2", "space_group": "P4/mmm", "property": "Bader charges", "method": {"name": "r²SCAN, with Bader's analysis of the density", "program": "our DFT code", "known_error": "In our tests on over 100 crystals, our DFT code's and VASP's mean charges of an element differed by 0.01 e in the median, and by about 0.3 e at most, in perchlorates, where our DFT code's match a calculation with all the electrons."}, "notes": ["A Bader charge is not an oxidation state: in a salt it's usually smaller, and in an alloy it also counts how the atoms share the space.", "Our own script averages the atoms' charges, and gives any maximum of the density on a bond between two like atoms of a non-metal or metalloid to those atoms.", "Electrons between the atoms, as in an electride, count as an atom's unless the density has a maximum there.", "The values leave out spin–orbit coupling."], "caution": "The crystal's structure or ground state is in some doubt; see the notes after the results.", "structure": {"cell": {"a": 3.171, "c": 6.469}, "sites": [["Hf", "1a", 0, 0, 0], ["Ta", "1b", 0, 0, 0.5], ["Ru", "2h", 0.5, 0.5, 0.2574]], "relaxed_in": "r²SCAN", "starting_structure": "a calculated one from the Alexandria database"}, "values": {"mean_charges_e": {"Hf": 1.54, "Ta": 1.21, "Ru": -1.38}, "mean_basin_volumes_Å3": {"Hf": 12.7, "Ta": 13.7, "Ru": 19.3}}, "ground_state": {"method": "r²SCAN", "program": "our DFT code", "energy_above_hull_meV_per_atom": 49, "magnetic_order": "ferromagnetic", "kind_of_order_is_decided_in_this_method": false}, "notes_on_the_results": {"notes": ["The remaining notes are on the crystal's structure and ground state.", "The magnetic order is undecided, since the lowest states are too close to rank with confidence. DFT often gives a metal weak moments that the real one lacks, so this one's may not be real."]}, "run_times": {"this_property": ["Our DFT code, r²SCAN single point with Bader charges (4 atoms, 3,150 k-points, spin-polarised): 2.1 min on 4 vCPUs (Intel Xeon)."]}}